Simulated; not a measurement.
{"formula": "Ca5CuGa4", "space_group": "P4/mmm", "property": "orbital make-up of the electronic states", "method": {"name": "r²SCAN, with Löwdin's projections of the states", "program": "our DFT code", "known_error": "In our tests on 61 crystals, our DFT code and VASP agreed within 0.05 eV on a centre and 1 point on a share nine times in ten, but another choice of orbitals often changes a share by 10 to 60% of itself, and typically moves a centre by 0.1 eV, or by 0.3 for an early metal's d and 0.7 for a metal's p."}, "notes": ["Our DFT code projects the states on free atoms' orbitals, made orthogonal by Löwdin's method, and our own script averages over energy, so counts and shares are approximate.", "A shell's centre is the mean energy of the middle 80% of its filled states, over all its element's atoms, and its marks are the means around their 10% and 90% points. Its count includes its share of the bonds, so a formally empty shell has one too.", "Energies are from the Fermi level, and states are counted down to −12 eV, or −17 for Ga 4s and Ga 4p. A shell may have gaps between its marks, so its centre is a mean and needn't be a level. Weight in a distant band can pull a mark far out, and the centre too.", "Densities of states are of both spins, and are converged to about 5%, except beside narrow peaks and in dips. Those at the Fermi level are averaged over about 0.1 eV, so beside a steep edge they take in its tail.", "The rest of the states lies in shells that aren't named, such as most elements' outer s, or in no orbital, as between the atoms. Most metals' empty p shells aren't projected on, so their neighbours' counts and shares take in part of that weight.", "The empty d shell of Ca is projected on for the shares, and not for the counts.", "The d shell of Ca is wide enough to take in part of the neighbours' states, so its weight at the Fermi level can be too high."], "structure": {"cell": {"a": 3.628, "c": 18.119}, "sites": [["Ca", "1a", 0, 0, 0], ["Ca", "2g", 0, 0, 0.2017], ["Ca", "2g", 0, 0, 0.4034], ["Cu", "1d", 0.5, 0.5, 0.5], ["Ga", "2h", 0.5, 0.5, 0.1028], ["Ga", "2h", 0.5, 0.5, 0.3016]], "relaxed_in": "r²SCAN", "starting_structure": "a calculated one from the Alexandria database"}, "values": {"filled_shells": {"Cu 3d": {"electrons_per_atom": 9.9, "centre_eV": -2.6, "lower_mark_eV": -2.8, "upper_mark_eV": -2.3}, "Ga 4s": {"electrons_per_atom": 1.6, "centre_eV": -5.87, "lower_mark_eV": -7.1, "upper_mark_eV": -3.0}, "Ga 4p": {"electrons_per_atom": 2.7, "centre_eV": -1.49, "lower_mark_eV": -4.1, "upper_mark_eV": -0.4}}, "states_at_the_fermi_level_per_eV_per_atom": 0.47, "mean_states_per_eV_per_atom_in_ranges_from_the_fermi_level": {"−1.5 to 0 eV": 0.55, "−0.3 to 0 eV": 0.46, "0 to 0.3 eV": 0.49, "0 to 1.5 eV": 0.46}, "shares_at_the_fermi_level_percent": {"Ga 4p": 42, "Ca 3d": 38, "Ga 4s": 3, "Cu 3d": 1, "the rest": 15}, "states_at_the_fermi_level_per_eV_per_atom_of_its_element": {"Ca 3d": 0.36, "Cu 3d": 0.06, "Ga 4s": 0.04, "Ga 4p": 0.5}}, "ground_state": {"method": "r²SCAN", "program": "our DFT code", "energy_above_hull_meV_per_atom": 86, "magnetic_order": "none"}, "notes_on_the_results": {"notes": ["Within 1.5 eV of the Fermi level the density of states, per eV and atom and averaged over about 0.1 eV, is highest (0.76) at −1.25 eV. Within 1.5 eV of the Fermi level it is lowest (0.42) at +0.75 eV."]}, "run_times": {"this_property": ["Our DFT code, r²SCAN single point with density of states, 2 runs (10 atoms, 300 k-points, 1,296-point k-mesh for the density of states): 21 to 23 s each on 16 vCPUs (AMD EPYC).", "Of these, the runs added for the analysis of the shells (methods run: r²SCAN) used 6.1 vCPU-minutes.", "Of these, the runs added for the analysis of the Fermi level (methods run: r²SCAN) used 5.6 vCPU-minutes.", "A calculation may also rest on runs that weren't added for it."]}}